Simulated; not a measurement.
{"formula": "KTl2PuF6", "space_group": "P-1", "property": "Bader charges", "method": {"name": "r²SCAN+U (U = 1 eV on Pu), with Bader's analysis of the density", "program": "our DFT code", "known_error": "In our tests on over 100 crystals, our DFT code's and VASP's mean charges of an element differed by 0.01 e in the median, and by about 0.3 e at most, in perchlorates, where our DFT code's match a calculation with all the electrons."}, "notes": ["A Bader charge is not an oxidation state: in a salt it's usually smaller, and in an alloy it also counts how the atoms share the space.", "Our own script averages the atoms' charges, and gives any maximum of the density on a bond between two like atoms of a non-metal or metalloid to those atoms.", "The values leave out spin–orbit coupling.", "The remaining notes are on the crystal's structure and ground state.", "An order of f orbitals can distort a crystal far more here than it really does.", "The ground state's two gaps alone don't show whether spin–orbit coupling has inverted the bands.", "With spin–orbit coupling a gap in r²SCAN+U is usually too narrow, unless the bands are inverted, so it needn't be nearer the real one than the gap without.", "r²SCAN+U can choose the wrong magnetic order, or give one to a crystal that really has none."], "caution": "The crystal's structure or ground state is in some doubt; see the notes after the results.", "structure": {"cell": {"a": 6.452, "b": 6.582, "c": 6.627, "alpha": 61.99, "beta": 61.13, "gamma": 61.38}, "sites": [["K", "1a", 0, 0, 0], ["Tl", "2i", 0.2625, 0.2763, 0.2162], ["Pu", "1h", 0.5, 0.5, 0.5], ["F", "2i", 0.1834, 0.3538, 0.804], ["F", "2i", 0.2921, 0.8317, 0.6284], ["F", "2i", 0.3394, 0.6566, 0.1898]], "relaxed_in": "r²SCAN+U (U = 1 eV on Pu)", "starting_structure": "a calculated one from the Alexandria database"}, "values": {"mean_charges_e": {"K": 0.89, "Tl": 0.86, "Pu": 2.28, "F": -0.82}, "mean_basin_volumes_Å3": {"K": 19.2, "Tl": 32.1, "Pu": 19.0, "F": 17.2}}, "ground_state": {"method": "r²SCAN+U", "program": "our DFT code", "energy_above_hull_meV_per_atom": 75, "magnetic_order": "ferromagnetic", "kind_of_order_is_decided_in_this_method": false}, "notes_on_the_results": {"notes": ["The remaining notes are on the crystal's structure and ground state.", "The crystal's relaxation began in space group C2/m with 10 atoms in the primitive cell, and didn't keep that symmetry.", "The ground state's moments on plutonium are the spins alone, without the orbital moments that spin–orbit coupling brings. The real moments on plutonium, and their order, may be quite different, or they may vanish.", "The magnetic order is undecided, since the lowest states are too close to rank with confidence.", "The gap depends on the order: in r²SCAN+U and on the same k-points, another state, with opposed spins and no net moment, has a gap that is 0.05 eV wider."]}, "run_times": {"this_property": ["Our DFT code, r²SCAN+U single point with Bader charges (10 atoms, 6×6×6 k-mesh, spin-polarised): 91 s on 16 vCPUs (Intel Xeon)."]}}